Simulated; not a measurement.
{"formula": "Li3Mn2PaSe6", "space_group": "C2/m", "property": "effective masses", "method": {"name": "r²SCAN without spin–orbit coupling or phonons, as the bare bands' conductivity masses, averaged over each edge's carriers at 300 K", "program": "The DFT code and BoltzTraP2 26.3.1"}, "notes": ["A carrier's mass is the harmonic mean over directions.", "The distance to the next band is the least at one k-point, among the states within 0.1 eV of the edge.", "The moments are held in their order, which a real crystal may have lost at 300 K. Another order, even of nearly the same energy, can halve or double a heavy mass.", "Values are capped at 50 mₑ. A heavier mass is only rough, and the interpolation's noise can make it far too light.", "In reality an actinide's 5f bands are much changed by spin–orbit coupling and by correlation, which are left out, so the figures for any edge that is made of them are only a rough guide.", "Coordinates of k are in the reciprocal axes of the conventional cell.", "The remaining notes are on the crystal's structure and ground state.", "Few compounds of Pa have been made, so a missing competing phase is likelier than usual.", "With spin–orbit coupling a gap in r²SCAN is usually too narrow, so it needn't be nearer the real one than the gap without.", "r²SCAN can choose the wrong magnetic order, or give one to a crystal that really has none."], "caution": "Some of these results are doubtful; see the notes after them.", "structure": {"cell": {"a": 6.737, "b": 11.667, "c": 6.833, "beta": 109.15}, "sites": [["Li", "2a", 0, 0, 0], ["Li", "4g", 0, 0.3349, 0], ["Mn", "4h", 0, 0.167, 0.5], ["Pa", "2d", 0, 0.5, 0.5], ["Se", "4i", 0.2423, 0, 0.7441], ["Se", "8j", 0.2493, 0.1694, 0.2548]], "relaxed_in": "r²SCAN", "starting_structure": "a calculated one from the Alexandria database"}, "values": {"electron_mass_mₑ": "over 50", "electron_masses_by_direction_mₑ": {"along b": 50, "at 11° from [10−1]": "over 50", "at 10° from [101]": "over 50"}, "electron_density_of_states_mass_mₑ": 21, "effective_density_of_conduction_states_at_300_K_per_cm3": 2.3e+21, "conduction_bottom_at": "zone-boundary point k = (0, 1, 0.5)", "distance_to_the_next_conduction_band_of_its_spin_eV": 0.08, "hole_mass_mₑ": 0.96, "hole_masses_by_direction_mₑ": {"at 10° from [101]": 0.63, "along b": 0.7, "at 11° from [10−1]": 8.3}, "hole_density_of_states_mass_mₑ": 1.6, "effective_density_of_valence_states_at_300_K_per_cm3": 4.9e+19, "valence_top_at": "zone-boundary point k = (0, 1, 0)", "distance_to_the_next_valence_band_of_its_spin_eV": 0.16}, "ground_state": {"method": "r²SCAN", "program": "dft", "energy_above_hull_meV_per_atom": 0, "magnetic_order": "antiferromagnetic"}, "notes_on_the_results": {"notes": ["Electrons, whose edge lies at the zone-boundary point k = (0, 1, 0.5): 49.6 mₑ along b, 52 at 11° from [10−1] and 85 at 10° from [101], with a harmonic mean of 59. Their density-of-states mass, with all bands and valleys, is 20.6 mₑ. At the edge's own wavevector, the next band of its spin lies 0.25 eV higher. Among the states within 0.1 eV of the edge, that vertical distance falls to about 0.08 eV.", "The gap of these bands, 1.16 eV, is well under HSE06's, 2.16, so their edges may be other states than the real ones, or have other shapes.", "The remaining notes are on the crystal's structure and ground state.", "Without a U, the gap in r²SCAN of a compound with moments on an open d shell can be several times too narrow."], "on_the_method": {"known_error": "We have no test on magnets or on bands as narrow as its electrons', whose masses depend strongly on the functional, and whose real carriers often hop as small polarons."}}, "run_times": {"this_property": ["r²SCAN single point with band energies, 5 runs (12 atoms, 180 k-points, spin-polarised): from 37 s (bands at 68 k-points) to 2.3 min (bands at 320 k-points) on 16 vCPUs (Intel Xeon), summing to 7.7 min.", "BoltzTraP2, band interpolation and Boltzmann transport (12 atoms, 16 bands, 587 irreducible k-points): 9 s on 4 vCPUs (AMD EPYC).", "Together these used 2.1 vCPU-hours."]}}